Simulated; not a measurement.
{"formula": "Ba4CrSn3O12", "space_group": "Im-3m", "property": "magnetic ground state among collinear orders", "method": {"name": "r²SCAN+U (U = 1 eV on Cr)", "program": "dft", "known_error": "On oxides and halides with a U in our tests, it told rightly whether a magnet has a net moment or is an antiferromagnet in 158 of 184, missed measured ordered moments by 0.3 μB on average, and gave an order to 10 of 11 that really have none. Its competing phases and elements may have used any of our builds. Put on one zero, their energies agreed within 0.13 meV per atom in nine of ten, but about one magnetic run in fifty ended in another state."}, "notes": ["The moments are spins alone, and a site's is that within a sphere whose radius is about 0.4 of its atom's shortest bond.", "The values with spin–orbit coupling rest on a further run, with no atom moved and the spins started along c. All the others leave it out."], "caution": "Some of these results are doubtful; see the notes after them.", "structure": {"cell": {"a": 8.162}, "sites": [["Ba", "8c", 0.25, 0.25, 0.25], ["Cr", "2a", 0, 0, 0], ["Sn", "6b", 0, 0.5, 0.5], ["O", "12d", 0.25, 0, 0.5], ["O", "12e", 0.2418, 0, 0]], "relaxed_in": "r²SCAN+U (U = 1 eV on Cr)", "starting_structure": "a calculated one from the Alexandria database"}, "values": {"magnetic_order": "ferromagnetic", "kind_of_order_is_decided_in_this_method": false, "net_moment_μB_per_formula_unit": 2.0, "magnetisation_T": 0.086, "site_moments_μB": {"Cr": 1.79}, "with_spin_orbit": {"sizes_of_spin_moments_μB": {"Cr": 1.78}, "net_spin_moment_μB_per_formula_unit": 2.0}, "without_it_on_the_same_k_points": {"sizes_of_spin_moments_μB": {"Cr": 1.79}, "net_spin_moment_μB_per_formula_unit": 2.0}, "list_of_orders": [{"order": "spins opposed in all of the Cr–Cr pairs at 7.07 Å", "energy_meV_per_magnetic_atom": 0.0}, {"order": "parallel spins", "energy_meV_per_magnetic_atom": 0}, {"order": "spins opposed in half of the Cr–Cr pairs at 7.07 Å", "energy_meV_per_magnetic_atom": 0.2}, {"order": "no moments", "energy_meV_per_magnetic_atom": 1920}]}, "ground_state": {"method": "r²SCAN+U", "program": "dft", "energy_above_hull_meV_per_atom": 47}, "notes_on_the_results": {"notes": ["By their coarse meshes of k-points, the list's energies can be several meV off.", "The magnetic order is undecided, since the lowest states are too close to rank with confidence. One of them has opposed spins and no net moment, and the values are for another. The spins lie 7.1 Å or more apart and hardly couple, so they would be paramagnetic at all but the lowest temperatures.", "This is the lowest state found from four collinear starts. The list's distances and energies, per Cr, are from rougher runs with fewer k-points, on the structure relaxed from parallel spins. With the full k-points, and relaxed only where that promised a gain, the best other state lies within 0.1 meV per Cr of it. The gap depends on the order: in r²SCAN+U and on the same k-points, another state, with opposed spins and no net moment, has a gap that is 0.21 eV wider. In the list, the state at +1920 is a metal.", "The electrons with a U may settle in several states, and this is the lowest that a search found in this cell. The orbitals with a U have less symmetry than the starting structure, and the atoms were free to follow. A run that starts from free atoms' orbitals, with high parallel spins, ends instead in a metal. That lies 9 meV per atom above the lowest state that a search of the orbitals finds, with both on a starting guess that a learned potential had relaxed and DFT hadn't.", "In our tests on oxides of tetravalent or pentavalent Cr, so narrow a gap in r²SCAN with a U was typically a quarter of HSE06's. So it may be several times too narrow, though the only one that we could set against measurement was too wide."]}}